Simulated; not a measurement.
{"formula": "LuTaO4", "space_group": "P2_1/c", "property": "band gap under pressure", "method": {"name": "r²SCAN, from cells of slightly less and more volume with the shape and atoms relaxed, at 0 K", "program": "dft", "known_error": "In our tests of r²SCAN on nine mostly stiff crystals without moments, the gap's dE/d ln V was on average 1.0 eV from the measured one and its dE/dP 7 meV per GPa, though a soft crystal's error per GPa can be many times that."}, "notes": ["The slopes leave out spin–orbit coupling, which can change them.", "The remaining notes are on the crystal's structure and ground state.", "In a wide-gap oxide of Ti, V, Nb, Ta, Mo or W, the gap in r²SCAN is typically 0 to 15% below the measured edge of absorption, by our tests.", "With spin–orbit coupling a gap in r²SCAN is usually too narrow, so it needn't be nearer the real one than the gap without."], "caution": "Some of these results are doubtful; see the notes after them.", "values": {"gap_slope_with_pressure_meV_per_GPa": null, "gap_slope_with_log_volume_eV": null, "least_direct_gap_slope_with_log_volume_eV": 1.73, "hydrostatic_bulk_modulus_GPa": 128}, "structure": {"cell": {"a": 7.481, "b": 5.239, "c": 7.486, "beta": 98.03}, "sites": [["Lu", "4e", 0.1474, 0.2227, 0.383], ["Ta", "4e", 0.3355, 0.731, 0.1816], ["O", "4e", 0.1066, 0.5199, 0.1744], ["O", "4e", 0.18, 0.0129, 0.1135], ["O", "4e", 0.3293, 0.619, 0.9339], ["O", "4e", 0.4306, 0.0991, 0.8107]], "relaxed_in": "r²SCAN", "starting_structure": "a guess, made by putting other elements into another crystal's structure, and relaxing or resizing it with learned potentials"}, "ground_state": {"method": "r²SCAN", "program": "dft", "energy_above_hull_meV_per_atom": 20, "band_gap_eV": 4.2, "band_gap_with_spin_orbit_eV": 4.06, "magnetic_order": "none"}, "notes_on_the_results": {"notes": ["With 2% less and more volume (steps of 0.02 in ln V), and the shape and atoms relaxed, the pressure changes by +2.81 and −2.29 GPa, which is a bulk modulus of 128 GPa. Each 1% of volume changes a by 0.46%, b by 0.27% and c by 0.33%, and the angles too.", "The r²SCAN gap changes by −41 meV when squeezed and by +71 meV when stretched. Those make no single slope, as the bottom of the conduction bands moves to another k-point when squeezed. The squeezed side alone gives a dE/d ln V of 2.05 eV and the stretched side 3.57, and neither counts as a result.", "The least direct gap changes by −32 meV when squeezed and by +38 meV when stretched, so its dE/d ln V is 1.73 eV and its dE/dP is −13.6 meV per GPa.", "In this method a strain lowers the structure's energy, so it is mechanically unstable, and these results are for it with its symmetry kept.", "The remaining notes are on the crystal's structure and ground state.", "The crystal lies 20 meV per atom above another structure of this formula, one from the Materials Project in space group P2/c."]}, "run_times": {"this_property": ["r²SCAN relaxation in a fixed cell, 9 runs (24 atoms, 128 k-points): from 22 s (3 steps) to 91 s (6 steps) on 16 vCPUs, summing to 6.9 min.", "r²SCAN single point with band energies, 3 runs (24 atoms, 32 k-points, bands at 59 k-points): 10 to 13 s each on 16 vCPUs (AMD EPYC), summing to 34 s.", "Together these used 2.0 vCPU-hours."]}}